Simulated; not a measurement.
{"property": "core-level binding energies and their shifts (XPS)", "surface": "bare Mo(110)", "species": "H2S (hydrogen sulfide), adsorbed whole. Its S is bonded to 2 Mo of the surface.", "structure_from": "r²SCAN+rVV10 in our DFT code relaxed it, after a search with a learned potential. It's the lowest structure found in which the adsorbate stays whole, but the search also met a lower product of a reaction. In that functional it lies at -1.35 eV from the clean slab and the free adsorbate.", "series": ["Core levels after adsorption of the hydrides of Si, P, S and Cl on bare Mo(110), changing the element", "Core levels after adsorption of the hydrides of group 16 on bare Mo(110), changing the element", "Core levels after adsorption of H2S and the thiols, RSH, on bare Mo(110), changing the group R", "Core levels after adsorption of H2S on the close-packed faces of bare metals, changing the metal", "Core levels after adsorption of H2S on the metals, nitrides and oxides that meet in selective deposition, changing the surface"], "slab": "The slab was cut from the bulk crystal, with 4 atomic layers. The lowest 2 are held at the bulk's places. Here its cell has 64 Mo, S and 2 H in all, on 1.12 nm², which makes 0.89 of the added species per nm².", "definition": "A binding energy is the energy that takes one electron out of that atom's core shell, with the other electrons relaxed and the nuclei held, as in the main line of an X-ray photoelectron spectrum (XPS). It counts from the Fermi level. For a shift from a gas, the clean face's work function is added. A shift is this line less the other, so that a positive one is a higher binding energy. Its initial-state part is the change in the depth of the shell's Kohn–Sham level without a hole, and its final-state part is the rest, which is negative where the hole is better screened. Satellites, multiplets and vibrations are left out.", "method": "Plane-wave PAW DFT in VASP 6.6.1, in r²SCAN, RPBE and PBEsol, all on that one structure, with a cutoff of 450 eV, real-space projectors, Gaussian smearing of 0.15 eV, a Γ-centred 3×3 mesh, and the Coulomb kernel cut off across the vacuum. The PAW files are Mo_sv, S_GW and H. Each energy is the difference of two self-consistent total energies, with and without the hole (ΔSCF). The hole is spherical and has no spin, and the rest of the core is frozen. The runs have no spin. The electron goes to the Fermi level. Our own classical correction, for a charge and its mirror image with the calculated dipole, takes out the repulsion of the hole's periodic images. Charges are Bader's, from critic2, and count the hole's own. They're only a rough guide to a shift, since a hole makes its atom's basin swell, and the border between two atoms of one element moves easily. So a species' gain of Bader electrons overstates what the hole draws from the slab, most of all where its atom is bonded to the surface. A bond here is a distance within about 0.4 Å of the sum of two covalent radii.", "scale": "The calculation gives only differences, so each functional is made to match one measured line of each element, which no shift depends on: S 2p3/2 at 170.2 eV in H2S gas (as given by Jolly, 1980); Mo 3d5/2 at 227.9 eV from the Fermi level in molybdenum (as given by the X-Ray Data Booklet).", "known_errors": "Our lab check was on faces of metals, clean and with atoms or small molecules. r²SCAN missed 19 measured shifts of the substrate's own top atoms by 0.07 eV on average, or 20% of their mean size (RPBE by 0.06 eV and PBEsol by 0.06 eV), and by 0.1 at most, and had the right sign in 15 of the 15 of 0.2 eV or more. It missed 34 binding energies by 0.20 eV on average, or 0.05% (RPBE by 0.26 eV and PBEsol by 0.27 eV), and by 0.7 at most. In a change of those from one species or surface to another it missed by 0.29 eV, or 23% of the changes' mean size. That met our own marks. On the molecules by which we chose the PAW files, r²SCAN's shifts differed on average from those of all-electron PySCF, whose whole core relaxes, by 0.29 eV for S (6%; 6 molecules; 0.05 eV in the final-state part alone) and 0.17 eV for Mo (3%; 4 molecules; 0.04 eV in the final-state part alone). In tests on Al, Cu or Ru, a line moved by 0.02 eV on average and 0.07 at most with the holes twice as far apart, at the same coverage (6 holes, in PBEsol); by 0.01 eV on average and 0.02 at most with a finer k-mesh (6 holes, in PBEsol); by 0.04 eV on average and 0.14 at most with a cutoff of 600 eV and exact projectors (6 holes, in r²SCAN). At the top of a tall species the holes' distance moved one by 0.11 eV. No thicker slab of a metal was tested. No shift of a surface species from a free molecule was checked against measurements, and such a one also has the error of the face's vacuum level. The lines are for this coverage, and include the field of the species in the other cells. In three PBEsol tests outside metals, a quarter of the coverage moved a line by 0.14 to 0.37 eV, or 14 to 27% of the species' change to the vacuum level. A line also depends on its structure: bonds 0.02 Å shorter moved one molecule's Hf 4f by 0.22 eV.", "substrate": {"about": "Its own lines are of a hole in a supercell of 64 atoms of the bulk crystal, at the slab's calculated lattice. The scales' crystals have lattices of their own, so even a pure metal's line can differ a little from the one that sets its scale.", "binding_energy_eV": {"Mo 3d5/2": {"r²SCAN": 227.9, "RPBE": 227.9, "PBEsol": 227.9}}, "clean_face's_work_function_eV": {"r²SCAN": 4.63, "RPBE": 4.45, "PBEsol": 4.74}, "work_function_with_the_species_in_r²SCAN_eV": 4.04}, "lines": [{"line": "S 2p3/2", "atom": "S1", "which_is": "S in H2S, bonded to 2 H, and to 2 Mo of the surface", "atoms_like_it_with_itself": 1, "bond_lengths_ang": {"H": [1.36, 1.36], "surface Mo": [2.45, 2.45]}, "height_over_the_clean_face's_outermost_heavy_atom_ang": 2.1, "binding_energy_eV": {"r²SCAN": 164.24, "RPBE": 164.18, "PBEsol": 164.18}, "shifts": [{"from": "free H2S's S bonded to 2 H", "eV": {"r²SCAN": -1.33, "RPBE": -1.58, "PBEsol": -1.28}, "initial-state_part_in_r²SCAN_eV": 2.54, "final-state_part_in_r²SCAN_eV": -3.87}], "in_r²SCAN": {"bader_charge_without_and_with_the_hole_e": [-0.22, -0.41], "species'_gain_of_bader_electrons_with_the_hole": 0.8, "correction_for_the_hole's_images_already_included_eV": 0.0}}, {"line": "Mo 3d5/2", "atom": "Mo2", "which_is": "surface Mo bonded to 10 Mo, and to S of the species", "atoms_like_it_with_itself": 2, "bond_lengths_ang": {"Mo": "2.68 to 3.16", "species S": [2.45]}, "height_over_the_clean_face's_outermost_heavy_atom_ang": 0.1, "binding_energy_eV": {"r²SCAN": 227.73, "RPBE": 227.71, "PBEsol": 227.71}, "shifts": [{"from": "the substrate's own line", "eV": {"r²SCAN": -0.17, "RPBE": -0.19, "PBEsol": -0.19}, "initial-state_part_in_r²SCAN_eV": -0.06, "final-state_part_in_r²SCAN_eV": -0.11}], "in_r²SCAN": {"bader_charge_without_and_with_the_hole_e": [0.1, -0.34], "correction_for_the_hole's_images_already_included_eV": 0.0}}], "agreement_of_the_functionals": {"shifts_whose_sign_they_agree_on": 2, "shifts_whose_sign_they_disagree_on": 0, "their_mean_span": "0.16 eV, or 21% of the shifts' mean size"}, "clean_face's_top_atoms'_binding_energies_in_r²SCAN_eV": ["Mo bonded to 10 Mo, 0.0 Å deep: 227.71", "Mo bonded to 14 Mo, 2.1 Å deep: 228.03"], "structure": {"about": "In Å, with z along the outward normal. The atoms with lines are numbered, and the rest of the species and the slab's nearest atoms follow.", "cell_ang": [[10.891, 0.0, 0.0], [-3.63, 10.268, 0.0], [0.0, 0.0, 20.0]], "atoms": ["S1 0.00 0.00 0.00", "Mo2 -1.40 0.04 -2.00", "H 0.03 -0.99 0.93", "H -0.03 1.00 0.93", "Mo 1.40 -0.04 -2.00", "Mo -4.08 0.00 -2.07", "Mo -0.45 1.28 -4.19", "Mo -2.28 2.59 -2.07", "Mo -2.29 -1.29 -4.21", "Mo -0.45 -2.60 -2.10", "Mo -3.17 1.28 -4.20", "Mo 0.45 -1.28 -4.19", "Mo -3.19 -2.57 -2.07", "Mo 0.45 2.60 -2.10"]}, "run_times": ["the ground state of a slab in VASP, in PBEsol and then RPBE and then r²SCAN (67 atoms): 2,800 s on 16 vCPUs (AMD EPYC).", "a core hole of a slab in VASP, in PBEsol and then RPBE and then r²SCAN, 2 runs (67 atoms): 2,872 to 2,929 s each on 16 vCPUs (AMD EPYC, Intel Xeon)."]}